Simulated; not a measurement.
{"formula": "Pa2TeCl8", "space_group": "C2/m", "property": "relaxed structure and formation energy", "method": {"name": "r²SCAN+rVV10", "program": "dft", "known_error": "On compounds of Pa to Cm in our tests, with or without rVV10, it missed over 50 measured formation enthalpies by 0.07 to 0.08 eV per atom and 147 volumes by 2.2% on average. Its competing phases and elements may have used any of our builds. Put on one zero, their energies agreed within 0.13 meV per atom in nine of ten, but about one magnetic run in fifty ended in another state."}, "notes": ["The values with spin–orbit coupling rest on a further run, with no atom moved. All the others leave it out. With Pa to Cm we haven't tested the coupling's effect on the formation energy against measurement, and it can differ much between functionals and between programs.", "The hull is built from a list of measured and predicted phases of these elements, in the same method. Most of those were relaxed by a learned potential and then loosely by DFT, which in a few left the potential's cell as it was.", "In our tests the cohesive energies of Th to Cm missed by up to 1 eV per atom.", "A label such as Cl1 counts that element's sites, in the structure's order.", "Our list of phases has no other structure of this formula, so none was compared.", "Few compounds of Pa have been made, so a missing competing phase is likelier than usual.", "Protactinium has no stable isotope, so this crystal is radioactive.", "Where empty 5f levels set the gap, that in r²SCAN+rVV10 can be far narrower than a hybrid functional's, and we haven't tested it against measurement.", "With spin–orbit coupling a gap in r²SCAN+rVV10 is usually too narrow, so it needn't be nearer the real one than the gap without."], "caution": "Some of these results are doubtful; see the notes after them.", "values": {"formation_energy_eV_per_atom": -1.926, "energy_above_hull_meV_per_atom": 162, "cohesive_energy_eV_per_atom": 4.36, "band_gap_eV": 1.33, "gap_is_direct": false, "least_direct_gap_eV": 1.37, "density_g_per_cm3": 3.82, "volume_Å3_per_atom": 34.54, "magnetic_order": "none", "formation_energy_with_spin_orbit_eV_per_atom": -1.939, "band_gap_with_spin_orbit_eV": 0.98, "least_direct_gap_with_spin_orbit_eV": 0.99, "dimensions_of_bonding": 1, "is_polar": false, "nearest_neighbours_Å": {"Pa–Cl": 2.48, "Pa–Te": 2.92}, "neighbours": {"Pa": "5 Cl at 2.48 to 2.74 Å and 1 Te at 2.92 Å [PaCl₅Te octahedron, uneven bonds, angles 78 to 99°]", "Te": "2 Pa at 2.92 Å (180° apart)", "Cl1": "2 Pa at 2.72 and 2.74 Å (102° apart)", "Cl2": "1 Pa at 2.48 Å", "Cl3": "1 Pa at 2.49 Å"}, "lowest_mixture_of_other_formulas": [{"formula": "PaCl4", "space_group": "I4_1/a", "share_of_atoms": 0.909, "formation_energy_eV_per_atom": -2.297, "structure_is_by_analogy": true}, {"formula": "Te", "share_of_atoms": 0.091}], "energy_above_that_mixture_meV_per_atom": 162}, "structure": {"cell": {"a": 7.451, "b": 11.236, "c": 9.18, "beta": 98.57}, "sites": [["Pa", "4i", 0.1386, 0, 0.7189], ["Te", "2a", 0, 0, 0], ["Cl", "4i", 0.2054, 0, 0.4355], ["Cl", "4i", 0.4689, 0, 0.811], ["Cl", "8j", 0.1321, 0.2215, 0.7016]], "relaxed_in": "r²SCAN+rVV10", "before_relaxation": {"source": "a calculated one from the Alexandria database", "space_group": "C2/m", "cell": {"a": 8.455, "b": 12.248, "c": 9.197, "beta": 95.02}, "sites": [["Pa", "4i", 0.1264, 0, 0.7133], ["Te", "2a", 0, 0, 0], ["Cl", "4i", 0.1783, 0, 0.424], ["Cl", "4i", 0.4155, 0, 0.7951], ["Cl", "8j", 0.1181, 0.2041, 0.7054]]}}, "notes_on_the_results": {"notes": ["DFT reaches this structure both by itself and after a learned potential has taken the relaxation's first steps. No distortion of lower symmetry was looked for, except any that an order of spins or orbitals brings, so the crystal may be unstable against one.", "The crystal's relaxation moved far from the starting structure.", "Through its 1 Te and 5 Cl, Pa shares an edge with 1 Pa, and a corner with 1 Pa (Pa–Te–Pa 180°).", "The strongest bonds, judged by their lengths, form chains, and the shortest contact between those is Cl–Cl at 3.43 Å.", "The formation energy is relative to tetragonal Pa, trigonal Te and Cl₂ molecules.", "The PaCl₄ in the mixture lies 2 meV per atom below a measured form, which is in space group I4_1/amd (COD 4031206).", "No moments survive from a start with parallel spins.", "The band gap is indirect, from the zone-boundary point k = (0, 1, 0.5) to the zone-boundary point k = (0.5, 0.5, 0). The least direct gap lies at the zone-boundary point k = (0, 1, 0.5). Here k is in the reciprocal axes of the conventional cell."]}, "run_times": {"relaxation_and_ground_state": ["The learned potential PET-MAD, first guess at the structure, which DFT may not use (11 atoms): 17 s on 4 vCPUs (AMD EPYC).", "r²SCAN+rVV10 single point, 3 runs (11 atoms): from 14 s (18 k-points) to 26 s (24 k-points, spin-polarised) on 4 vCPUs (Intel Xeon), summing to 65 s.", "r²SCAN+rVV10 relaxation, 3 runs (11 atoms): from 13 s (24 k-points, 9 steps) to 14 s (100 k-points, 2 steps) on 16 vCPUs (Intel Xeon), summing to 40 s.", "r²SCAN+rVV10 relaxation (11 atoms, 18 k-points, 2 steps): 21 s on 4 vCPUs (Intel Xeon).", "r²SCAN+rVV10 single point with band energies, 2 runs (11 atoms, 24 k-points): 8 s (bands at 36 k-points) and 11 s (bands at 63 k-points) on 16 vCPUs (Intel Xeon).", "r²SCAN+rVV10 single point with band energies (11 atoms, 24 k-points, bands at 17 k-points): 14 s on 4 vCPUs (Intel Xeon).", "r²SCAN+rVV10+SOC single point with band energies, 2 runs (11 atoms, 18 k-points): 11 s (bands at 11 k-points) and 17 s (with a search for the band edges over many further k-points) on 16 vCPUs (Intel Xeon).", "Together these used 31 vCPU-minutes."]}}